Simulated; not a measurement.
{"formula": "NaAu2", "space_group": "Fd-3m", "property": "surface energy and work function", "of": {"face": "(1 1 0)", "terminations": ["Au, with NaAu at 1.39 Å beneath it as cut", "NaAu, with Au at 1.39 Å beneath it as cut"]}, "method": {"name": "r²SCAN on a slab", "program": "dft", "known_error": "In our r²SCAN tests, work functions were 0.2 eV too low on average and up to 0.7 (37 faces of 16 crystals), and five elements' mean surface energies within 21% of measurement; compounds' are untested."}, "notes": ["The surface stress is rough: in our test on one face of a metal, it went from 0.8 to 1.9 N/m with the mesh and the thickness.", "The cut breaks 32.2 Na–Au (3.25 Å), 13.8 Au–Au (2.77 Å) and 4.6 Na–Na (3.40 Å) bonds per nm², for the two new faces together.", "The slab's two sides differ, so its energy and stress are their means, and any pair of numbers is in the order of the terminations.", "The slab is bare and stoichiometric. A learned potential (PET-OMat) chose its cut and starting positions, from which r²SCAN relaxed it, with its middle held. A reconstruction may have been missed, and no other thickness was tried.", "The values leave out spin–orbit coupling."], "caution": "The crystal's structure or ground state is in some doubt; see the notes after the results.", "structure": {"origin_choice": 2, "cell": {"a": 7.846}, "sites": [["Na", "8a", 0.125, 0.125, 0.125], ["Au", "16d", 0.5, 0.5, 0.5]], "relaxed_in": "r²SCAN", "starting_structure": "a measured one from the Crystallography Open Database", "slab": {"atoms": 30, "thickness_A": 13.9, "surface_cell": {"a": 5.55, "b": 7.85, "gamma": 90.0}}}, "values": {"mean_surface_energy_J_per_m2": 0.86, "work_function_eV": [4.56, 3.2], "mean_tensile_surface_stress_averaged_over_directions_N_per_m": 0.5, "outer_atoms_move_out_from_slab_middle_A": [{"Au": -0.07}, {"Na": -0.13, "Au": -0.26}]}, "ground_state": {"method": "r²SCAN", "program": "dft", "energy_above_hull_meV_per_atom": 0, "magnetic_order": "none"}, "notes_on_the_results": {"notes": ["Another cut of this face gives 0.84 J/m².", "The remaining notes are on the crystal's structure and ground state.", "Learned potentials relaxed some other structures of this formula and put them higher, and DFT didn't calculate them, so one may still be lower."]}, "run_times": {"this_property": ["The learned potential PET-OMat, first guess at the structure, which DFT may not use (6 atoms): 7 s on 4 vCPUs (Intel Xeon).", "The learned potential PET-OMat, screening and relaxations of candidate slabs, 3 runs (at most 112 atoms): from 35 s (1 face) to 1.8 min (7 faces) on 16 vCPUs, summing to 3.0 min.", "r²SCAN relaxation in a fixed cell, 7 runs (cell with vacuum, 4 steps): from 18 s (24 atoms, 49 k-points) to 90 s (36 atoms, 28 k-points) on 16 vCPUs, summing to 6.0 min.", "r²SCAN single point, 10 runs: from 8 s (18 atoms, 100 k-points, cell with vacuum) to 2.7 min (48 atoms, 49 k-points, cell with vacuum) on 16 vCPUs, summing to 12 min.", "r²SCAN single point, 3 runs (6 atoms): from 59 s (1,500 k-points) to 1.8 min (1,680 k-points) on 4 vCPUs (Intel Xeon), summing to 3.9 min.", "Together these used 5.9 vCPU-hours.", "These runs were for 7 cuts of its faces together."]}}